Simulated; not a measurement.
{"formula": "Ag2O", "space_group": "Pn-3m", "property": "band gap under pressure", "method": {"name": "r²SCAN, from cells of slightly less and more volume with the shape and atoms relaxed, at 0 K", "program": "dft", "known_error": "In our tests of r²SCAN on nine mostly stiff crystals without moments, the gap's dE/d ln V was on average 1.0 eV from the measured one and its dE/dP 7 meV per GPa, though a soft crystal's error per GPa can be many times that."}, "notes": ["The remaining notes are on the crystal's structure and ground state.", "r²SCAN puts Cu's and Ag's filled d levels too high, so such a compound's gap is typically 0.8 to 1.5 eV too narrow, and can close."], "caution": "Some of these results are doubtful; see the notes after them.", "values": {"gap_slope_with_pressure_meV_per_GPa": 17.3, "gap_slope_with_log_volume_eV": -1.43, "least_direct_gap_slope_with_log_volume_eV": -1.43, "hydrostatic_bulk_modulus_GPa": 82.8}, "structure": {"origin_choice": 2, "cell": {"a": 4.757}, "sites": [["Ag", "4b", 0, 0, 0], ["O", "2a", 0.25, 0.25, 0.25]], "relaxed_in": "r²SCAN", "starting_structure": "a measured one from the Crystallography Open Database"}, "ground_state": {"method": "r²SCAN", "program": "dft", "energy_above_hull_meV_per_atom": 0, "band_gap_eV": 0.24, "magnetic_order": "none"}, "notes_on_the_results": {"notes": ["With 1% less and more volume (steps of 0.01 in ln V), and the shape and atoms relaxed, the pressure changes by +0.85 and −0.81 GPa, which is a bulk modulus of 82.8 GPa.", "The r²SCAN gap changes by +15 meV when squeezed and by −14 meV when stretched, so dE/d ln V is −1.43 eV and dE/dP is 17.3 meV per GPa.", "The gap stays direct, so the least direct gap has nearly the same slope.", "In this method a strain lowers the structure's energy, so it is mechanically unstable, and these results are for it with its symmetry kept."]}, "run_times": {"this_property": ["r²SCAN relaxation in a fixed cell, 3 runs (6 atoms, 500 k-points, 1 step): 4 s each on 4 vCPUs (AMD EPYC), summing to 12 s.", "r²SCAN single point with band energies, 2 runs (6 atoms, 256 k-points, bands at 72 k-points): 3 s each on 4 vCPUs (AMD EPYC).", "Together these used 72 vCPU-seconds."]}}